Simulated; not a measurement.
{"formula": "C12H7CuF5N", "space_group": "P-1", "property": "refractive index and optical absorption", "method": {"name": "r²SCAN+rVV10 by independent particles, moved to HSE06's gap, without excitons, local fields, phonons or spin–orbit coupling", "program": "dft", "known_error": "In our tests on three crystals of molecules or rare-gas atoms the refractive index was 6 to 9% too high, partly because their relaxed cells are denser than the measured ones."}, "notes": ["Local fields, which are strong in a molecule or a molecular ion, would lower the index most along its bonds, and can halve the birefringence.", "The onsets rest on HSE06's gap, which is too narrow in such crystals, and leave out excitons, which lower a real edge and so take back much of that error, or reverse it. In our two tests, that gap lay 0.3 and 0.4 eV above the measured edge of absorption.", "Coordinates of k are in the reciprocal axes of the conventional cell.", "The remaining notes are on the crystal's structure and ground state.", "r²SCAN+rVV10 puts Cu's and Ag's filled d levels too high, so such a compound's gap is typically 0.6 to 1.1 eV too narrow, and can close."], "caution": "Some of these results are doubtful; see the notes after them.", "values": {"refractive_index_at_long_wavelengths": 1.76, "electronic_permittivity": 3.11, "refractive_index_at_589_nm": 1.82, "refractive_index_at_589_nm_by_polarisation": {"at 28° from b": 1.57, "at 34° from a": 1.87, "at 15° from c": 1.98}, "birefringence_at_long_wavelengths": 0.375, "birefringence_at_589_nm": 0.414, "abbe_number": 18, "onset_of_direct_absorption_at_1_per_μm_eV": 3.28, "onset_above_band_gap_eV": 0.0, "onset_of_direct_absorption_at_10_per_μm_eV": 4.17, "direct_absorption_at_589_nm_per_μm": 0, "efficiency_of_an_ideal_solar_cell_0.5_μm_thick_by_direct_absorption_percent": 1.9}, "structure": {"cell": {"a": 5.876, "b": 6.99, "c": 13.216, "alpha": 91.57, "beta": 91.72, "gamma": 94.38}, "sites": [["N", "2i", 0.0771, 0.2134, 0.3624], ["H", "2i", 0.1471, 0.9321, 0.8659], ["H", "2i", 0.123, 0.1967, 0.0001], ["H", "2i", 0.2385, 0.9148, 0.6846], ["H", "2i", 0.408, 0.2779, 0.0354], ["H", "2i", 0.4026, 0.3387, 0.3942], ["H", "2i", 0.3201, 0.0308, 0.0358], ["H", "2i", 0.5229, 0.3233, 0.2165], ["Cu", "2i", 0.0102, 0.7639, 0.5031], ["C", "2i", 0.0188, 0.8729, 0.8108], ["C", "2i", 0.0271, 0.3876, 0.8029], ["C", "2i", 0.0665, 0.3635, 0.7007], ["C", "2i", 0.0725, 0.8619, 0.7099], ["C", "2i", 0.0893, 0.7276, 0.3689], ["C", "2i", 0.182, 0.6809, 0.1613], ["C", "2i", 0.1989, 0.1914, 0.1595], ["C", "2i", 0.2662, 0.1749, 0.0517], ["C", "2i", 0.2867, 0.278, 0.3344], ["C", "2i", 0.2956, 0.7931, 0.3292], ["C", "2i", 0.3447, 0.7723, 0.2277], ["C", "2i", 0.3527, 0.2682, 0.235], ["F", "2i", 0.1842, 0.477, 0.8672], ["F", "2i", 0.2274, 0.6568, 0.0632], ["F", "2i", 0.272, 0.4369, 0.6695], ["F", "2i", 0.4603, 0.8851, 0.3902], ["F", "2i", 0.4547, 0.1594, 0.8084]], "relaxed_in": "r²SCAN+rVV10", "starting_structure": "a measured one from the Crystallography Open Database"}, "ground_state": {"method": "r²SCAN+rVV10", "program": "dft", "energy_above_hull_meV_per_atom": 388, "magnetic_order": "none"}, "notes_on_the_results": {"notes": ["Every transition is moved up by 1.11 eV, which makes the least direct gap 3.27 eV, as in HSE06. That is also its band gap.", "The transition across r²SCAN+rVV10's least direct gap, at the zone-boundary point k = (0.5, 0, −0.5), is weak: its Kane energy 2|p|²/m is 0.25 eV, as a mean over polarisations. The first transition at that point whose mean Kane energy is 1 eV or more lies 2.05 eV higher.", "Some polarisation reaches 1 per μm at 3.27 eV, but from 3.88 to 4.09 eV none does, and only at 4.37 eV do they all. The first polarisation lies at 3° from b and the last at 43° from a, 45° apart. In between, the strongest absorption falls back to 0.43 per μm, at 4.06 eV.", "Up to 10 eV, the mean ε₂, smoothed by 0.1 eV, has 5 peaks, of which the lowest in energy and the most prominent are 0.44 at 3.4 eV, 2.8 at 4.3 eV, 6.7 at 6.5 eV and 2.8 at 7.1 eV.", "A weaker band lies below the main absorption, and the onset at 1 per μm may be either's.", "The remaining notes are on the crystal's structure and ground state.", "Its volume ends 7% smaller than in the measured structure from which it began. The calculation leaves out thermal and zero-point expansion."]}, "run_times": {"this_property": ["HSE06 single point with band energies (52 atoms, 24 k-points, bands at 4 k-points): 31 s on 32 vCPUs (AMD EPYC).", "r²SCAN+rVV10 single point with independent-particle optics (52 atoms, 32 k-points, 243 bands, k·p interpolation between the k-points): 1.9 min on 16 vCPUs (Intel Xeon).", "r²SCAN+rVV10 single point with independent-particle optics (52 atoms, 32 k-points, 1 k-point for the optics, 68 empty bands): 37 s on 16 vCPUs (AMD EPYC).", "Together these used 57 vCPU-minutes."]}}